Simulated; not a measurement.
{"formula": "Sr5LaZn6", "space_group": "Cmmm", "property": "relaxed structure and formation energy", "method": {"name": "r²SCAN", "program": "dft", "known_error": "On alloys and other crystals with few anions or none in our tests, it missed measured formation enthalpies by 0.05 eV per atom and volumes by 1.5% on average. Its competing phases and elements may have used any of our builds. Put on one zero, their energies agreed within 0.13 meV per atom in nine of ten, but about one magnetic run in fifty ended in another state."}, "notes": ["A learned potential took the relaxation's first steps, and DFT finished it. No distortion of lower symmetry was looked for, except any that an order of spins or orbitals brings, so the crystal may be unstable against one.", "The hull is built from a list of measured and predicted phases of these elements, in the same method. Most of those were relaxed by a learned potential and then loosely by DFT, which in a few left the potential's cell as it was.", "The states at the Fermi level are averaged over about 0.1 eV.", "A label such as Sr1 counts that element's sites, in the structure's order.", "The formation energy is relative to fcc Sr (ferromagnetic in r²SCAN, unlike the real metal; the moments lower that metal by about 8 meV per Sr atom), double hcp La and hcp Zn.", "Our list of phases has no other structure of this formula, so none was compared."], "values": {"formation_energy_eV_per_atom": -0.195, "energy_above_hull_meV_per_atom": 39, "cohesive_energy_eV_per_atom": 2.01, "band_gap_eV": 0.0, "states_at_fermi_level_per_eV_per_atom": 0.64, "unenhanced_sommerfeld_coefficient_mJ_per_K2_per_mol_of_atoms": 1.5, "density_g_per_cm3": 4.67, "volume_Å3_per_atom": 28.71, "magnetic_order": "none", "dimensions_of_bonding": 3, "is_polar": false, "nearest_neighbours_Å": {"La–Zn": 3.24, "Sr–Zn": 3.28}, "neighbours": {"Sr1": "8 Zn (4 at 3.31 and 4 at 3.44 Å), 2 La at 3.85 Å and 4 Sr at 3.86 Å", "Sr2": "8 Zn (4 at 3.38, 2 at 3.44 and 2 at 3.45 Å) and 6 Sr (2 at 3.85, 2 at 3.86 and 2 at 3.87 Å)", "Sr3": "8 Zn (2 at 3.28, 4 at 3.30 and 2 at 3.35 Å) and 4 Sr (2 at 3.82 and 2 at 3.85 Å)", "La": "8 Zn (4 at 3.24 and 4 at 3.25 Å) and 6 Sr (2 at 3.85 and 4 at 3.89 Å)", "Zn1": "2 La at 3.25 Å and 6 Sr (2 at 3.28 and 4 at 3.44 Å)", "Zn2": "1 La at 3.24 Å and 7 Sr at 3.30 to 3.45 Å"}, "shortest_distances_of_other_pairs_Å": {"Zn–Zn": 3.52}, "lowest_mixture_of_other_formulas": [{"formula": "SrZn", "space_group": "Pnma", "share_of_atoms": 0.667, "formation_energy_eV_per_atom": -0.201, "structure_is_from": "the Materials Project"}, {"formula": "LaZn2", "space_group": "Imma", "share_of_atoms": 0.25, "formation_energy_eV_per_atom": -0.4, "structure_is_from": "the Materials Project"}, {"formula": "Sr", "share_of_atoms": 0.083}], "energy_above_that_mixture_meV_per_atom": 39}, "structure": {"cell": {"a": 5.46, "b": 16.402, "c": 7.694}, "sites": [["Sr", "2a", 0, 0, 0], ["Sr", "4i", 0, 0.3334, 0], ["Sr", "4j", 0, 0.3312, 0.5], ["La", "2d", 0, 0, 0.5], ["Zn", "4l", 0, 0.5, 0.2711], ["Zn", "8n", 0, 0.1615, 0.2584]], "relaxed_in": "r²SCAN", "before_relaxation": {"source": "a calculated one from the Alexandria database", "space_group": "Cmmm", "cell": {"a": 5.468, "b": 16.443, "c": 7.795}, "sites": [["Sr", "2a", 0, 0, 0], ["Sr", "4i", 0, 0.3334, 0], ["Sr", "4j", 0, 0.3316, 0.5], ["La", "2d", 0, 0, 0.5], ["Zn", "4l", 0, 0.5, 0.2674], ["Zn", "8n", 0, 0.1614, 0.257]]}}, "notes_on_the_results": {"notes": ["The relaxed crystal is itself among the listed phases, one from Alexandria.", "No lower state came from starting with parallel spins."]}, "run_times": {"relaxation_and_ground_state": ["The learned potential PET-MAD, first guess at the structure, which DFT may not use (12 atoms): 18 s on 4 vCPUs (AMD EPYC).", "r²SCAN single point, 2 runs (12 atoms): 13 s (120 k-points, light settings) and 26 s (24 k-points, spin-polarised) on 4 vCPUs (AMD EPYC).", "r²SCAN single point, 3 runs (12 atoms): from 10 s (120 k-points, spin-polarised, light settings) to 13 s (270 k-points) on 16 vCPUs (AMD EPYC), summing to 33 s.", "r²SCAN relaxation (12 atoms, 144 k-points, 4 steps): 14 s on 16 vCPUs (AMD EPYC).", "r²SCAN single point with band energies (12 atoms, 144 k-points, bands at 116 k-points): 22 s on 16 vCPUs (AMD EPYC).", "Together these used 22 vCPU-minutes."]}}